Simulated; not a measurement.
{"series": "A molecule breaks one of a surface atom's bonds (the proton's relay: none; the surface: α-cristobalite SiO₂(101) with 4.9 single silanols per nm²; the site: 1; the bond: to *CH₂ (a back bond); the atom's end groups: F₂(CH₃); the atom's bonds to the solid: 1; the added atom: Si through CH₂)", "what_changes": "the etchant", "about": "These values are gathered from the members' own records, and the series may have further members that aren't given here. A pair of members is compared in the methods that have both. The methods disagree on it if two put it in opposite orders, each by more than any stated margin, and it's otherwise too close to tell if one is within that margin. Signs are counted likewise. A percentage is null where the mean size is within the margin. Agreement between methods doesn't show that they're right.", "quantities": [{"quantity": "the barrier from the lowest earlier minimum on the surface to the saddle, in eV", "methods_and_checks": ["Plane-wave PAW DFT on slabs in VASP 6.6.1, with no zero-point terms. A learned potential proposed the structures, r²SCAN+rVV10 converged them, and any other method is a single point on those. Where 17 saddles from the same search were set against experiments, mostly for small molecules on silicon and metals, r²SCAN+rVV10's energy from the gas was off by 0.38 eV on average (70% of their mean size), and too low in 16. Against seven measured activation energies of eliminations from silanes, halodisilanes and germanes in the gas, r²SCAN+rVV10 with zero-point terms was off by 0.18 eV on average (8%), and missed our mark on the changes between like reactions (0.28 eV off, or about 100% of their mean size). On those molecules ωB97M-V (7%) and CCSD(T) (5%) met our marks. The highest step of one atom's removal didn't predict the measured activation energies of eight whole etches of Si and SiO₂, and missed our mark. Three of those, all by halogens or their atoms, had a stage for which no path to a stable product was found, and the other five were off by 0.8 eV on average (about 80%). These checks, and any counts of repeated searches, are from calculations in our DFT code, another code. The quickest 26 of 28 steps that were searched afresh in both codes had the same sort of outcome, though in one a search found only a part of the path. Their r²SCAN+rVV10 barriers and other energies differed by a mean 0.018 eV (under 2%), and by at most 0.05 eV but for two reaction energies (0.13 and 0.28 eV), whose searches probably found different products. The other 2 weren't compared. RPBE has no dispersion term, so can put a state that dispersion binds, as it does a large adsorbed molecule, far too high. The methods' agreement is therefore also counted without it. A value “on a cluster” is a hybrid's on the slab, corrected to the named method on a cluster that is cut from it, and so isn't independent of that hybrid's."], "members": [{"member": "HCl", "r²SCAN+rVV10": 1.76, "CCSD(T) on a cluster": 2.06, "HSE06-D3(BJ)": 1.86, "rev-vdW-DF2": 1.74, "RPBE": 1.91, "ωB97M-V on a cluster": 1.92}, {"member": "HF", "note": "Its own record lists a doubt.", "r²SCAN+rVV10": 1.94, "HSE06-D3(BJ)": 2.09, "rev-vdW-DF2": 1.94, "RPBE": 2.14}, {"member": "H₂O", "r²SCAN+rVV10": 2.21, "CCSD(T) on a cluster": 2.53, "HSE06-D3(BJ)": 2.37, "rev-vdW-DF2": 2.16, "RPBE": 2.4, "ωB97M-V on a cluster": 2.43}], "agreement": {"margin": 0.03, "all methods but CCSD(T) on a cluster and RPBE and ωB97M-V on a cluster": {"on_each_member's_sign": {"agree": 3, "disagree": 0}, "on_each_pair's_order": {"agree": 3, "disagree": 0}}, "all methods": {"on_each_member's_sign": {"agree": 3, "disagree": 0}, "on_each_pair's_order": {"agree": 3, "disagree": 0}}, "HSE06-D3(BJ) against r²SCAN+rVV10": {"on_each_member's_sign": {"agree": 3, "disagree": 0}, "on_each_pair's_order": {"agree": 3, "disagree": 0}, "mean_difference": 0.137, "mean_absolute_difference_as_percent_of_the_mean_size": 6.9, "mean_absolute_difference_in_changes_between_members_as_percent_of_their_mean_size": 13.3}, "rev-vdW-DF2 against r²SCAN+rVV10": {"on_each_member's_sign": {"agree": 3, "disagree": 0}, "on_each_pair's_order": {"agree": 3, "disagree": 0}, "mean_difference": -0.0233, "mean_absolute_difference_as_percent_of_the_mean_size": 1.2, "mean_absolute_difference_in_changes_between_members_as_percent_of_their_mean_size": 11.1}, "RPBE against r²SCAN+rVV10": {"on_each_member's_sign": {"agree": 3, "disagree": 0}, "on_each_pair's_order": {"agree": 3, "disagree": 0}, "mean_difference": 0.18, "mean_absolute_difference_as_percent_of_the_mean_size": 9.1, "mean_absolute_difference_in_changes_between_members_as_percent_of_their_mean_size": 11.1}, "CCSD(T) on a cluster against r²SCAN+rVV10": {"on_each_member's_sign": {"agree": 2, "disagree": 0}, "on_each_pair's_order": {"agree": 1, "disagree": 0}, "mean_difference": 0.31, "mean_absolute_difference_as_percent_of_the_mean_size": 15.6, "mean_absolute_difference_in_changes_between_members_as_percent_of_their_mean_size": 4.4}, "ωB97M-V on a cluster against r²SCAN+rVV10": {"on_each_member's_sign": {"agree": 2, "disagree": 0}, "on_each_pair's_order": {"agree": 1, "disagree": 0}, "mean_difference": 0.19, "mean_absolute_difference_as_percent_of_the_mean_size": 9.6, "mean_absolute_difference_in_changes_between_members_as_percent_of_their_mean_size": 13.3}}}, {"quantity": "the largest rise on the whole way from the reactants to the products, any desorption included, in eV", "methods_and_checks": ["Plane-wave PAW DFT on slabs in VASP 6.6.1, with no zero-point terms. A learned potential proposed the structures, r²SCAN+rVV10 converged them, and any other method is a single point on those. Where 17 saddles from the same search were set against experiments, mostly for small molecules on silicon and metals, r²SCAN+rVV10's energy from the gas was off by 0.38 eV on average (70% of their mean size), and too low in 16. Against seven measured activation energies of eliminations from silanes, halodisilanes and germanes in the gas, r²SCAN+rVV10 with zero-point terms was off by 0.18 eV on average (8%), and missed our mark on the changes between like reactions (0.28 eV off, or about 100% of their mean size). On those molecules ωB97M-V (7%) and CCSD(T) (5%) met our marks. The highest step of one atom's removal didn't predict the measured activation energies of eight whole etches of Si and SiO₂, and missed our mark. Three of those, all by halogens or their atoms, had a stage for which no path to a stable product was found, and the other five were off by 0.8 eV on average (about 80%). These checks, and any counts of repeated searches, are from calculations in our DFT code, another code. The quickest 26 of 28 steps that were searched afresh in both codes had the same sort of outcome, though in one a search found only a part of the path. Their r²SCAN+rVV10 barriers and other energies differed by a mean 0.018 eV (under 2%), and by at most 0.05 eV but for two reaction energies (0.13 and 0.28 eV), whose searches probably found different products. The other 2 weren't compared. RPBE has no dispersion term, so can put a state that dispersion binds, as it does a large adsorbed molecule, far too high. The methods' agreement is therefore also counted without it. A value “on a cluster” is a hybrid's on the slab, corrected to the named method on a cluster that is cut from it, and so isn't independent of that hybrid's."], "members": [{"member": "HCl", "r²SCAN+rVV10": 1.76, "CCSD(T) on a cluster": 2.06, "HSE06-D3(BJ)": 1.86, "rev-vdW-DF2": 1.74, "RPBE": 1.91, "ωB97M-V on a cluster": 1.92}, {"member": "HF", "note": "Its own record lists a doubt.", "r²SCAN+rVV10": 1.94, "HSE06-D3(BJ)": 2.09, "rev-vdW-DF2": 1.94, "RPBE": 2.14}, {"member": "H₂O", "r²SCAN+rVV10": 2.21, "CCSD(T) on a cluster": 2.53, "HSE06-D3(BJ)": 2.37, "rev-vdW-DF2": 2.16, "RPBE": 2.4, "ωB97M-V on a cluster": 2.43}], "agreement": {"margin": 0.03, "all methods but CCSD(T) on a cluster and RPBE and ωB97M-V on a cluster": {"on_each_member's_sign": {"agree": 3, "disagree": 0}, "on_each_pair's_order": {"agree": 3, "disagree": 0}}, "all methods": {"on_each_member's_sign": {"agree": 3, "disagree": 0}, "on_each_pair's_order": {"agree": 3, "disagree": 0}}, "HSE06-D3(BJ) against r²SCAN+rVV10": {"on_each_member's_sign": {"agree": 3, "disagree": 0}, "on_each_pair's_order": {"agree": 3, "disagree": 0}, "mean_difference": 0.137, "mean_absolute_difference_as_percent_of_the_mean_size": 6.9, "mean_absolute_difference_in_changes_between_members_as_percent_of_their_mean_size": 13.3}, "rev-vdW-DF2 against r²SCAN+rVV10": {"on_each_member's_sign": {"agree": 3, "disagree": 0}, "on_each_pair's_order": {"agree": 3, "disagree": 0}, "mean_difference": -0.0233, "mean_absolute_difference_as_percent_of_the_mean_size": 1.2, "mean_absolute_difference_in_changes_between_members_as_percent_of_their_mean_size": 11.1}, "RPBE against r²SCAN+rVV10": {"on_each_member's_sign": {"agree": 3, "disagree": 0}, "on_each_pair's_order": {"agree": 3, "disagree": 0}, "mean_difference": 0.18, "mean_absolute_difference_as_percent_of_the_mean_size": 9.1, "mean_absolute_difference_in_changes_between_members_as_percent_of_their_mean_size": 11.1}, "CCSD(T) on a cluster against r²SCAN+rVV10": {"on_each_member's_sign": {"agree": 2, "disagree": 0}, "on_each_pair's_order": {"agree": 1, "disagree": 0}, "mean_difference": 0.31, "mean_absolute_difference_as_percent_of_the_mean_size": 15.6, "mean_absolute_difference_in_changes_between_members_as_percent_of_their_mean_size": 4.4}, "ωB97M-V on a cluster against r²SCAN+rVV10": {"on_each_member's_sign": {"agree": 2, "disagree": 0}, "on_each_pair's_order": {"agree": 1, "disagree": 0}, "mean_difference": 0.19, "mean_absolute_difference_as_percent_of_the_mean_size": 9.6, "mean_absolute_difference_in_changes_between_members_as_percent_of_their_mean_size": 13.3}}}, {"quantity": "the saddle's energy from the gas, in eV", "methods_and_checks": ["Plane-wave PAW DFT on slabs in VASP 6.6.1, with no zero-point terms. A learned potential proposed the structures, r²SCAN+rVV10 converged them, and any other method is a single point on those. Where 17 saddles from the same search were set against experiments, mostly for small molecules on silicon and metals, r²SCAN+rVV10's energy from the gas was off by 0.38 eV on average (70% of their mean size), and too low in 16. Against seven measured activation energies of eliminations from silanes, halodisilanes and germanes in the gas, r²SCAN+rVV10 with zero-point terms was off by 0.18 eV on average (8%), and missed our mark on the changes between like reactions (0.28 eV off, or about 100% of their mean size). On those molecules ωB97M-V (7%) and CCSD(T) (5%) met our marks. The highest step of one atom's removal didn't predict the measured activation energies of eight whole etches of Si and SiO₂, and missed our mark. Three of those, all by halogens or their atoms, had a stage for which no path to a stable product was found, and the other five were off by 0.8 eV on average (about 80%). These checks, and any counts of repeated searches, are from calculations in our DFT code, another code. The quickest 26 of 28 steps that were searched afresh in both codes had the same sort of outcome, though in one a search found only a part of the path. Their r²SCAN+rVV10 barriers and other energies differed by a mean 0.018 eV (under 2%), and by at most 0.05 eV but for two reaction energies (0.13 and 0.28 eV), whose searches probably found different products. The other 2 weren't compared. RPBE has no dispersion term, so can put a state that dispersion binds, as it does a large adsorbed molecule, far too high. The methods' agreement is therefore also counted without it. A value “on a cluster” is a hybrid's on the slab, corrected to the named method on a cluster that is cut from it, and so isn't independent of that hybrid's."], "members": [{"member": "HCl", "r²SCAN+rVV10": 1.29, "CCSD(T) on a cluster": 1.61, "HSE06-D3(BJ)": 1.4, "rev-vdW-DF2": 1.3, "RPBE": 1.82, "ωB97M-V on a cluster": 1.47}, {"member": "HF", "note": "Its own record lists a doubt.", "r²SCAN+rVV10": 1.18, "CCSD(T) on a cluster": 1.56, "HSE06-D3(BJ)": 1.38, "rev-vdW-DF2": 1.23, "RPBE": 1.65, "ωB97M-V on a cluster": 1.41}, {"member": "H₂O", "r²SCAN+rVV10": 1.51, "CCSD(T) on a cluster": 1.83, "HSE06-D3(BJ)": 1.67, "rev-vdW-DF2": 1.53, "RPBE": 2.08, "ωB97M-V on a cluster": 1.73}], "agreement": {"margin": 0.03, "all methods but CCSD(T) on a cluster and RPBE and ωB97M-V on a cluster": {"on_each_member's_sign": {"agree": 3, "disagree": 0}, "on_each_pair's_order": {"agree": 2, "disagree": 0, "too_close_to_tell": 1}}, "all methods": {"on_each_member's_sign": {"agree": 3, "disagree": 0}, "on_each_pair's_order": {"agree": 2, "disagree": 0, "too_close_to_tell": 1}}, "HSE06-D3(BJ) against r²SCAN+rVV10": {"on_each_member's_sign": {"agree": 3, "disagree": 0}, "on_each_pair's_order": {"agree": 2, "disagree": 0, "too_close_to_tell": 1}, "mean_difference": 0.157, "mean_absolute_difference_as_percent_of_the_mean_size": 11.8, "mean_absolute_difference_in_changes_between_members_as_percent_of_their_mean_size": 27.3}, "rev-vdW-DF2 against r²SCAN+rVV10": {"on_each_member's_sign": {"agree": 3, "disagree": 0}, "on_each_pair's_order": {"agree": 3, "disagree": 0}, "mean_difference": 0.0267, "mean_absolute_difference_as_percent_of_the_mean_size": 2.0, "mean_absolute_difference_in_changes_between_members_as_percent_of_their_mean_size": 12.1}, "CCSD(T) on a cluster against r²SCAN+rVV10": {"on_each_member's_sign": {"agree": 3, "disagree": 0}, "on_each_pair's_order": {"agree": 3, "disagree": 0}, "mean_difference": 0.34, "mean_absolute_difference_as_percent_of_the_mean_size": 25.6, "mean_absolute_difference_in_changes_between_members_as_percent_of_their_mean_size": 18.2}, "RPBE against r²SCAN+rVV10": {"on_each_member's_sign": {"agree": 3, "disagree": 0}, "on_each_pair's_order": {"agree": 3, "disagree": 0}, "mean_difference": 0.523, "mean_absolute_difference_as_percent_of_the_mean_size": 39.4, "mean_absolute_difference_in_changes_between_members_as_percent_of_their_mean_size": 30.3}, "ωB97M-V on a cluster against r²SCAN+rVV10": {"on_each_member's_sign": {"agree": 3, "disagree": 0}, "on_each_pair's_order": {"agree": 3, "disagree": 0}, "mean_difference": 0.21, "mean_absolute_difference_as_percent_of_the_mean_size": 15.8, "mean_absolute_difference_in_changes_between_members_as_percent_of_their_mean_size": 15.2}}}, {"quantity": "the adsorption energy, in eV", "methods_and_checks": ["Plane-wave PAW DFT on slabs in VASP 6.6.1, with no zero-point terms. A learned potential proposed the structures, r²SCAN+rVV10 converged them, and any other method is a single point on those. Where 17 saddles from the same search were set against experiments, mostly for small molecules on silicon and metals, r²SCAN+rVV10's energy from the gas was off by 0.38 eV on average (70% of their mean size), and too low in 16. Against seven measured activation energies of eliminations from silanes, halodisilanes and germanes in the gas, r²SCAN+rVV10 with zero-point terms was off by 0.18 eV on average (8%), and missed our mark on the changes between like reactions (0.28 eV off, or about 100% of their mean size). On those molecules ωB97M-V (7%) and CCSD(T) (5%) met our marks. The highest step of one atom's removal didn't predict the measured activation energies of eight whole etches of Si and SiO₂, and missed our mark. Three of those, all by halogens or their atoms, had a stage for which no path to a stable product was found, and the other five were off by 0.8 eV on average (about 80%). These checks, and any counts of repeated searches, are from calculations in our DFT code, another code. The quickest 26 of 28 steps that were searched afresh in both codes had the same sort of outcome, though in one a search found only a part of the path. Their r²SCAN+rVV10 barriers and other energies differed by a mean 0.018 eV (under 2%), and by at most 0.05 eV but for two reaction energies (0.13 and 0.28 eV), whose searches probably found different products. The other 2 weren't compared. RPBE has no dispersion term, so can put a state that dispersion binds, as it does a large adsorbed molecule, far too high. The methods' agreement is therefore also counted without it. A value “on a cluster” is a hybrid's on the slab, corrected to the named method on a cluster that is cut from it, and so isn't independent of that hybrid's."], "members": [{"member": "HCl", "r²SCAN+rVV10": -0.46, "CCSD(T) on a cluster": -0.45, "HSE06-D3(BJ)": -0.46, "rev-vdW-DF2": -0.44, "RPBE": -0.09, "ωB97M-V on a cluster": -0.45}, {"member": "HF", "note": "Its own record lists a doubt.", "r²SCAN+rVV10": -0.76, "HSE06-D3(BJ)": -0.72, "rev-vdW-DF2": -0.71, "RPBE": -0.48}, {"member": "H₂O", "r²SCAN+rVV10": -0.7, "CCSD(T) on a cluster": -0.7, "HSE06-D3(BJ)": -0.71, "rev-vdW-DF2": -0.63, "RPBE": -0.32, "ωB97M-V on a cluster": -0.7}], "agreement": {"margin": 0.03, "all methods but CCSD(T) on a cluster and RPBE and ωB97M-V on a cluster": {"on_each_member's_sign": {"agree": 3, "disagree": 0}, "on_each_pair's_order": {"agree": 2, "disagree": 0, "too_close_to_tell": 1}}, "all methods": {"on_each_member's_sign": {"agree": 3, "disagree": 0}, "on_each_pair's_order": {"agree": 2, "disagree": 0, "too_close_to_tell": 1}}, "HSE06-D3(BJ) against r²SCAN+rVV10": {"on_each_member's_sign": {"agree": 3, "disagree": 0}, "on_each_pair's_order": {"agree": 2, "disagree": 0, "too_close_to_tell": 1}, "mean_difference": 0.01, "mean_absolute_difference_as_percent_of_the_mean_size": 2.6, "mean_absolute_difference_in_changes_between_members_as_percent_of_their_mean_size": 16.7}, "rev-vdW-DF2 against r²SCAN+rVV10": {"on_each_member's_sign": {"agree": 3, "disagree": 0}, "on_each_pair's_order": {"agree": 3, "disagree": 0}, "mean_difference": 0.0467, "mean_absolute_difference_as_percent_of_the_mean_size": 7.3, "mean_absolute_difference_in_changes_between_members_as_percent_of_their_mean_size": 16.7}, "RPBE against r²SCAN+rVV10": {"on_each_member's_sign": {"agree": 3, "disagree": 0}, "on_each_pair's_order": {"agree": 3, "disagree": 0}, "mean_difference": 0.343, "mean_absolute_difference_as_percent_of_the_mean_size": 53.6, "mean_absolute_difference_in_changes_between_members_as_percent_of_their_mean_size": 33.3}, "CCSD(T) on a cluster against r²SCAN+rVV10": {"on_each_member's_sign": {"agree": 2, "disagree": 0}, "on_each_pair's_order": {"agree": 1, "disagree": 0}, "mean_difference": 0.005, "mean_absolute_difference_as_percent_of_the_mean_size": 0.9, "mean_absolute_difference_in_changes_between_members_as_percent_of_their_mean_size": 4.2}, "ωB97M-V on a cluster against r²SCAN+rVV10": {"on_each_member's_sign": {"agree": 2, "disagree": 0}, "on_each_pair's_order": {"agree": 1, "disagree": 0}, "mean_difference": 0.005, "mean_absolute_difference_as_percent_of_the_mean_size": 0.9, "mean_absolute_difference_in_changes_between_members_as_percent_of_their_mean_size": 4.2}}}, {"quantity": "the reaction energy, in eV", "methods_and_checks": ["Plane-wave PAW DFT on slabs in VASP 6.6.1, with no zero-point terms. A learned potential proposed the structures, r²SCAN+rVV10 converged them, and any other method is a single point on those. Where 17 saddles from the same search were set against experiments, mostly for small molecules on silicon and metals, r²SCAN+rVV10's energy from the gas was off by 0.38 eV on average (70% of their mean size), and too low in 16. Against seven measured activation energies of eliminations from silanes, halodisilanes and germanes in the gas, r²SCAN+rVV10 with zero-point terms was off by 0.18 eV on average (8%), and missed our mark on the changes between like reactions (0.28 eV off, or about 100% of their mean size). On those molecules ωB97M-V (7%) and CCSD(T) (5%) met our marks. The highest step of one atom's removal didn't predict the measured activation energies of eight whole etches of Si and SiO₂, and missed our mark. Three of those, all by halogens or their atoms, had a stage for which no path to a stable product was found, and the other five were off by 0.8 eV on average (about 80%). These checks, and any counts of repeated searches, are from calculations in our DFT code, another code. The quickest 26 of 28 steps that were searched afresh in both codes had the same sort of outcome, though in one a search found only a part of the path. Their r²SCAN+rVV10 barriers and other energies differed by a mean 0.018 eV (under 2%), and by at most 0.05 eV but for two reaction energies (0.13 and 0.28 eV), whose searches probably found different products. The other 2 weren't compared. RPBE has no dispersion term, so can put a state that dispersion binds, as it does a large adsorbed molecule, far too high. The methods' agreement is therefore also counted without it. A value “on a cluster” is a hybrid's on the slab, corrected to the named method on a cluster that is cut from it, and so isn't independent of that hybrid's."], "members": [{"member": "HCl", "r²SCAN+rVV10": -0.63, "CCSD(T) on a cluster": -0.54, "HSE06-D3(BJ)": -0.53, "rev-vdW-DF2": -0.6, "RPBE": -0.99, "ωB97M-V on a cluster": -0.54}, {"member": "HF", "note": "Its own record lists a doubt.", "r²SCAN+rVV10": -1.19, "CCSD(T) on a cluster": -1.14, "HSE06-D3(BJ)": -1.02, "rev-vdW-DF2": -1.1, "RPBE": -1.48, "ωB97M-V on a cluster": -1.1}, {"member": "H₂O", "note": "It's to the lowest product found. The path's own is -0.70 eV in r²SCAN+rVV10.", "r²SCAN+rVV10": -0.77, "HSE06-D3(BJ)": -0.63, "rev-vdW-DF2": -0.71, "RPBE": -1.06}], "agreement": {"margin": 0.03, "all methods but CCSD(T) on a cluster and RPBE and ωB97M-V on a cluster": {"on_each_member's_sign": {"agree": 3, "disagree": 0}, "on_each_pair's_order": {"agree": 3, "disagree": 0}}, "all methods": {"on_each_member's_sign": {"agree": 3, "disagree": 0}, "on_each_pair's_order": {"agree": 3, "disagree": 0}}, "HSE06-D3(BJ) against r²SCAN+rVV10": {"on_each_member's_sign": {"agree": 3, "disagree": 0}, "on_each_pair's_order": {"agree": 3, "disagree": 0}, "mean_difference": 0.137, "mean_absolute_difference_as_percent_of_the_mean_size": 15.8, "mean_absolute_difference_in_changes_between_members_as_percent_of_their_mean_size": 12.5}, "rev-vdW-DF2 against r²SCAN+rVV10": {"on_each_member's_sign": {"agree": 3, "disagree": 0}, "on_each_pair's_order": {"agree": 3, "disagree": 0}, "mean_difference": 0.06, "mean_absolute_difference_as_percent_of_the_mean_size": 6.9, "mean_absolute_difference_in_changes_between_members_as_percent_of_their_mean_size": 10.7}, "RPBE against r²SCAN+rVV10": {"on_each_member's_sign": {"agree": 3, "disagree": 0}, "on_each_pair's_order": {"agree": 3, "disagree": 0}, "mean_difference": -0.313, "mean_absolute_difference_as_percent_of_the_mean_size": 36.3, "mean_absolute_difference_in_changes_between_members_as_percent_of_their_mean_size": 12.5}, "CCSD(T) on a cluster against r²SCAN+rVV10": {"on_each_member's_sign": {"agree": 2, "disagree": 0}, "on_each_pair's_order": {"agree": 1, "disagree": 0}, "mean_difference": 0.07, "mean_absolute_difference_as_percent_of_the_mean_size": 7.7, "mean_absolute_difference_in_changes_between_members_as_percent_of_their_mean_size": 7.1}, "ωB97M-V on a cluster against r²SCAN+rVV10": {"on_each_member's_sign": {"agree": 2, "disagree": 0}, "on_each_pair's_order": {"agree": 1, "disagree": 0}, "mean_difference": 0.09, "mean_absolute_difference_as_percent_of_the_mean_size": 9.9, "mean_absolute_difference_in_changes_between_members_as_percent_of_their_mean_size": 0.0}}}]}